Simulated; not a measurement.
{"material": "amorphous B₆₈H₃₂ at 1.877 g/cm³", "family": "covalent amorphous films", "design": {"base": "B", "second": "H", "second_percent": 32, "third": null, "third_percent": 0, "fourth": null, "fourth_percent": 0, "packing": 92}, "nominal_atomic_percent": {"B": 68.0, "H": 32.0}, "method": "Learned potentials (NEPs) cooled 6 melts of about 128 atoms (starting temperature 1800 to 2500 K) at 4 to 18 K/ps, at the design's density. Of several coolings of each, the amorphous one of lowest energy was annealed by the learned potential PET-MAD. The amorphous ones were 6 from NEP89. r²SCAN+rVV10 then relaxed each glass's atoms at 0 K. Springs hindered gas molecules from forming while it was hot, and where there is Si they also hinder any O from bonding to C or H. The density is an input. So fast a quench leaves far more dangling bonds than a real film has, and the composition may really crystallise or unmix. VASP then calculated the cells in r²SCAN+rVV10 at one k-point, without spin. A cell counts as relaxed if no force is over 0.15 eV/Å. A learned potential proposes how the ions follow a strain or a field, and directions in which it slides are pinned. That can leave one cell's modulus a fifth too high. The moduli are Voigt's averages, an upper bound. Neighbours are counted within 0.4 Å of the sum of their covalent radii but not across four-membered rings, and their means are over the atoms other than hydrogen. The mean bond length averages each kind of bond's median, and leaves out bonds to hydrogen. The formation energy is from the elements' crystals and molecules, whose runs had their own cutoff and k-meshes, with no correction. The electrons' responses are plain r²SCAN's. The spectrum is of independent electrons on a finer mesh, with the empty bands raised by HSE06's shift. The index is at 633 nm, from ε∞ in a finite field, with that spectrum's dispersion. A defect's absorption can pull a cell's index below √ε∞.", "check_against_measurements": {"summary": "Against measurements on deposited films, at their measured densities, this method's mean error, and its root-mean-square error in a change, were: Young's modulus 15% high and 31% (9 cases, and 4 with no value); index 31% high and 76% (10 cases, and 7 with no value); dielectric constant κ 4% low and 23% (13 cases, and 1 with no value). Over amorphous materials of all sorts, they were 1% high and 2% for 50 bond lengths, and 1% high and 13% for 53 coordination numbers. The index did no better than predicting no change. No formation energy or thermal conductivity was compared.", "properties": {"Young's modulus": {"bar": "missed, with an error in a change of 31%, against a bar of 22% and 143% for predicting no change", "least_change_taken_as_resolved": "37%"}, "dielectric constant κ": {"bar": "missed, with an error in a change of 23%, against a bar of 15% and 40% for predicting no change", "least_change_taken_as_resolved": "27%"}, "mean bond length": {"bar": "missed, with an error in a change of 2.7% among films, against a bar of 2% and 22% for predicting no change", "least_change_taken_as_resolved": "4%"}, "mean coordination number": {"bar": "missed, with an error in a change of 13% (15% among films), against a bar of 10% and 69% for predicting no change", "least_change_taken_as_resolved": "17%"}}, "failed": {"refractive index": "an error in a change of 76%, against a bar of 3.5% and 18% for predicting no change"}}, "caution": "Some of these results are doubtful; see the notes after them.", "density_g_per_cm3": {"mean": 1.877, "standard_error": 0.0, "cells": 3}, "youngs_modulus_gpa": {"mean": 181.538, "standard_error": 6.238, "cells": 3}, "mean_coordination": {"mean": 6.149, "standard_error": 0.052, "cells": 3}, "mean_bond_length_angstrom": {"mean": 1.777, "standard_error": 0.005, "cells": 3}, "formation_energy_ev_per_atom": {"mean": 0.086, "standard_error": 0.003, "cells": 3}, "pressure_gpa": {"mean": 7.625, "standard_error": 0.708, "cells": 3}, "reuss_lower_bound_on_youngs_modulus_gpa": 172.542, "neighbours": {"B": {"B": {"number": 5.609, "median_distance_angstrom": 1.777}, "H": {"number": 0.54, "median_distance_angstrom": 1.18}}, "H": {"B": {"number": 1.146, "median_distance_angstrom": 1.18}}}, "notes_on_the_results": {"remarks": ["At this density 3 of the 6 melts ended with a large hole, or with no network that runs through the cell in all three directions, and are left out.", "Cell 3 gave no response to a field. Its ε∞ was very uneven or far too large, as a level in the gap can make it, and is left out.", "Cell 4 gave no response to a field. Its ε∞ was very uneven or far too large, as a level in the gap can make it, and is left out.", "HSE06's highest filled and lowest empty levels at Γ, which may be a defect's, lie 0.60, 0.42 eV apart in the cells. It puts the six levels on each side of the gap 0.56 eV further apart, on average, than r²SCAN does."]}, "run_times": ["melt and quenches on learned NEPs in LAMMPS, and an anneal on PET-MAD-S 1.6, 6 runs (128 atoms): 6,451 to 11,211 s each on 4 vCPUs (AMD EPYC).", "r²SCAN+rVV10 relaxation in VASP, 3 runs (128 atoms): 349 to 990 s each on 16 vCPUs (AMD EPYC, Intel Xeon).", "r²SCAN response to a field in VASP, 2 runs (128 atoms): 824 to 919 s each on 16 vCPUs (AMD EPYC).", "r²SCAN+rVV10 force constants in VASP, 2 runs (128 atoms): 437 to 545 s each on 16 vCPUs (AMD EPYC, Intel Xeon).", "r²SCAN+rVV10 elastic constants in VASP, 3 runs (128 atoms): 683 to 773 s each on 16 vCPUs (AMD EPYC, Intel Xeon).", "HSE06 levels in VASP, 2 runs (128 atoms): 49 to 61 s each on 16 vCPUs (Intel Xeon).", "r²SCAN optical spectrum in VASP, 2 runs (128 atoms): 219 to 251 s each on 16 vCPUs (AMD EPYC)."]}